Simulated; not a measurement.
{"material": "amorphous Si₇₀Zr₂₁B₉ oxynitride with 16% N", "nominal_atomic_percent": {"B": 3.2, "N": 10.31, "O": 54.11, "Si": 24.91, "Zr": 7.47}, "how_its_cells_were_made": "The learned potential PET-MAD-S 1.6 cooled 6 melts of about 103 atoms (starting temperature 4200 to 4400 K) at 110 to 120 K/ps, with its pressure corrected to DFT's, to 45% of their starting temperature, and then to 300 K in a few ps. VASP, in r²SCAN+rVV10 without spin, then relaxed each glass's atoms and volume at 0 K. Springs kept the hot anions from pairing. So fast a quench leaves more disorder than a real glass has, and the composition may really crystallise or unmix.", "cell": "Number 3 of 6. One cell's values scatter about the glass's.", "atoms_in_the_cell": {"B": 3, "N": 11, "O": 56, "Si": 26, "Zr": 8}, "structure": {"method": "A learned potential's quench, last relaxed in r²SCAN+rVV10 by our DFT code.", "cubic_cell_side_angstrom": 11.194, "positions_angstrom": {"B": [[4.49, 7.94, 9.14], [5.12, 8.4, 2.85], [2.69, 9.66, 9.54]], "N": [[10.8, 0.91, 2.53], [7.62, 0.68, 3.04], [6.93, 1.1, 10.09], [0.99, 2.08, 7.59], [7.4, 1.61, 7.28], [2.32, 10.97, 9.08], [9.17, 1.2, 0.74], [2.15, 9.08, 10.8], [6.63, 2.52, 4.81], [9.56, 1.5, 9.35], [2.29, 1.13, 3.59]], "O": [[9.35, 7.36, 8.66], [1.74, 4.83, 0.47], [5.61, 3.67, 7.3], [11.09, 9.76, 9.15], [7.47, 5.1, 4.14], [8.39, 5.3, 6.87], [5.57, 3.67, 10.18], [7.15, 5.52, 9.23], [6.07, 6.34, 6.21], [3.97, 6.78, 9.62], [8.04, 8.34, 6.72], [8.24, 10.47, 8.31], [3.44, 10.89, 6.56], [2.68, 10.43, 1.78], [1.5, 5.15, 4.44], [3.82, 3.9, 3.92], [9.25, 5.38, 2.08], [1.01, 9.82, 3.78], [5.09, 0.18, 8.54], [4.72, 10.03, 11.11], [5.14, 7.38, 3.78], [4.57, 8.45, 6.14], [3.06, 2.65, 1.07], [3.63, 8.99, 8.79], [3.52, 9.85, 4.21], [0.17, 7.37, 4.44], [10.11, 4.92, 4.35], [7.03, 5.49, 0.6], [6.01, 2.85, 2.19], [8.14, 3.44, 10.64], [10.08, 0.66, 7.05], [0.55, 2.42, 0.17], [0.6, 6.71, 9.61], [0.34, 11.16, 11.13], [2.33, 4.2, 8.8], [8.63, 3.07, 3.07], [10.67, 9.38, 5.95], [3.57, 1.98, 8.05], [2.68, 3.7, 6.24], [9.15, 9.98, 2.15], [0.96, 3.21, 2.59], [1.96, 8.7, 5.96], [6.09, 9.39, 2.96], [4.98, 0.55, 3.11], [7.97, 9.62, 10.95], [3.67, 6.04, 5.49], [10.5, 8.73, 0.33], [10.19, 4.84, 8.76], [4.2, 8.33, 1.8], [5.84, 8.19, 8.93], [9.87, 3.25, 6.66], [0.06, 2.0, 4.92], [11.07, 5.7, 6.51], [6.44, 10.97, 5.21], [9.53, 6.1, 10.92], [8.28, 7.67, 1.41]], "Si": [[0.64, 8.82, 4.99], [3.49, 9.44, 0.8], [10.91, 2.02, 6.47], [7.17, 2.36, 3.17], [9.11, 0.41, 2.27], [10.23, 6.27, 9.53], [3.38, 9.48, 5.78], [8.46, 6.15, 0.93], [2.36, 3.06, 7.65], [0.75, 1.8, 3.45], [6.83, 1.22, 5.79], [8.83, 4.65, 3.42], [0.45, 9.53, 10.72], [2.37, 10.67, 3.35], [10.87, 1.21, 0.85], [6.92, 4.52, 10.48], [6.26, 10.89, 3.51], [3.55, 0.28, 8.05], [2.94, 4.69, 4.99], [1.61, 3.34, 1.09], [0.13, 5.82, 4.89], [4.89, 7.07, 5.34], [8.96, 9.03, 0.88], [9.9, 4.78, 7.18], [8.39, 1.83, 10.58], [8.68, 0.84, 8.07]], "Zr": [[5.69, 2.29, 8.74], [0.32, 0.7, 9.03], [7.23, 6.97, 7.88], [9.59, 9.12, 7.56], [6.83, 4.35, 5.92], [6.4, 10.36, 9.95], [2.28, 5.74, 9.99], [4.09, 2.31, 2.74]]}}, "density": {"method": "The volume that VASP's r²SCAN+rVV10 gave after the learned potential's quench.", "known_error": "It was 4% from the measured density (root mean square) in 45 oxide glasses and dense films.", "g_per_cm3": 3.01}, "thermal_conductivity": {"method": "Calculated by the harmonic theory of Allen and Feldman, in r²SCAN+rVV10 without spin, by our plane-wave PAW DFT code. That relaxed the cell's atoms again at its volume, to 0.003 eV/Å, and found its force constants by perturbation theory, at 500 eV and Γ. They were interpolated to 4×4×4 wavevectors, with the long-ranged forces of the Born charges. A mode's diffusivity sums its couplings to the others by the heat flux, and we gave that sum's delta function a Gaussian's standard deviation of 1.4 meV, which is four spacings of the lower half of the modes. The modes have Bose–Einstein statistics, and the structure is frozen at every temperature. Anharmonicity, the long free paths of sound waves, any electrons' heat and a film's interfaces are left out.", "known_error": "It usually reads low, and it failed its check on films. For about 55 bulk oxide glasses at room temperature, it gave a median 0.8 of the measured value, and 0.65 to 1.1 for eight in ten. About a quarter of those were measured as diffusivities, which we multiplied by our own heat capacities. For 19 oxide and nitride films the median was 0.8 too, but that range was 0.5 to 1.6, and it predicted the changes between one laboratory's films no better than assuming none. In–Zn and In–Ga–Zn oxides read 0.45 to 0.75, and no oxide of Hf or Zr could be checked. Other temperatures are nearly unchecked, and the cold values can be much lower still, as Si₃N₄'s was at 100 K.", "at_300_k_w_per_m_k": 0.769, "along_x_y_and_z_at_300_k_w_per_m_k": [0.713, 0.794, 0.798], "by_temperature_w_per_m_k": {"100 K": 0.389, "150 K": 0.535, "200 K": 0.637, "250 K": 0.712, "300 K": 0.769, "400 K": 0.848, "500 K": 0.898, "600 K": 0.931}}, "dielectric_response": {"method": "Perturbation theory in r²SCAN+rVV10 by our DFT code, on a shifted 2×2×2 mesh, with the ions' part from the harmonic modes at Γ. One soft mode can dominate that part in a cell.", "known_error": "These weren't themselves checked against measurements. In 356 oxide cells both constants were a median 2% above those of a method in VASP, whose static constant erred by about 25% against measured oxides. That one was 1.6 to 1.8 times too high for five of nine films with much La or Zr, and only 0.4 to 0.6 of the four highest measured constants, those of Nb₂O₅, SrTa₂O₆, LaLuO₃ and a bismuth borate.", "electronic_dielectric_constant": 2.93, "static_dielectric_constant": 7.24, "mean_born_charges_e": {"B": 2.49, "N": -2.24, "O": -1.89, "Si": 3.34, "Zr": 4.5}}, "run_times": ["r²SCAN+rVV10 relaxation, perturbation theory with a field and Allen–Feldman sums in our DFT code (104 atoms): 511 s on 16 vCPUs (AMD EPYC)."]}